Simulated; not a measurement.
{"formula": "Pd3Pt2Au2", "space_group": "P-1", "property": "plasma frequency and Fermi velocity", "method": {"name": "r²SCAN", "program": "The DFT code and BoltzTraP2 26.3.1", "known_error": "In our tests on 28 metals, its plasma frequencies missed the measured ones by 13% in the median and were mostly too high, most of all in the magnets Fe and FeSn, at 1.7 and 2.6 times the measured."}, "notes": ["The sums over the Fermi surface are at 300 K, without spin–orbit coupling. The plasma frequency is Drude's, unscreened. All electrons are taken to have one mean free path λ, which isn't calculated. Correlations that make electrons heavier are left out.", "These are the figures of the magnetic order that is given, and can change much with that order."], "caution": "Some of these results are doubtful; see the notes after them.", "structure": {"cell": {"a": 4.838, "b": 4.866, "c": 4.912, "alpha": 99.59, "beta": 99.15, "gamma": 100.16}, "sites": [["Pd", "1a", 0, 0, 0], ["Pd", "2i", 0.4329, 0.8598, 0.7158], ["Pt", "2i", 0.2834, 0.5714, 0.134], ["Au", "2i", 0.1466, 0.2869, 0.5715]], "relaxed_in": "r²SCAN", "starting_structure": "a calculated one from the Alexandria database"}, "values": {"plasma_frequency_eV": 4.09, "rms_fermi_velocity_1e5_m_per_s": 2.82, "resistivity_times_mean_free_path_1e-16_ohm_m2": 10.6, "lowest_plasma_frequency_eV": 3.7, "highest_plasma_frequency_eV": 4.39, "resistivity_times_mean_free_path_along_best_axis_1e-16_ohm_m2": 9.24, "resistivity_times_mean_free_path_along_worst_axis_1e-16_ohm_m2": 11.9, "spin_polarisation_of_current_percent": 21}, "ground_state": {"method": "r²SCAN", "program": "dft", "energy_above_hull_meV_per_atom": 63, "magnetic_order": "ferromagnetic", "kind_of_order_is_decided_in_this_method": false}, "notes_on_the_results": {"notes": ["The plasma frequency is 4.39 eV at 18° from [111], 4.16 at 11° from [10−1] and 3.70 at 14° from b, with a root mean square of 4.09.", "The resistivity times λ is 9.24 × 10⁻¹⁶ Ω m² at 20° from [111], 10.8 at 19° from c and 11.9 at 20° from [1−10], with a harmonic mean of 10.6.", "The mean plasma frequency is 3.18 eV for the majority spin and 2.58 eV for the minority spin, which add in squares. In these sums the two spins have 0.43 and 0.84 states per eV and atom, with root-mean-square velocities of 3.78 and 2.18 × 10⁵ m/s. With one relaxation time, the current's spin polarisation is 21%, in favour of the majority spin.", "These figures aren't quite converged: between the two densest k-meshes that were used, the lowest, the middle and the highest plasma frequency differ by 0.11, 0.17 and 0.15 eV, and their root mean square by 4%.", "A check of the slopes at some points suggests that the interpolation makes the plasma frequency about 6% too low.", "The remaining notes are on the crystal's structure and ground state.", "The magnetic order is undecided, since the lowest states are too close to rank with confidence. DFT often gives a metal weak moments that the real one lacks, so this one's may not be real.", "The moments vanish in a run with spin–orbit coupling, so the magnetic order that is given may exist only without it."]}, "run_times": {"this_property": ["r²SCAN single point with band energies, 28 runs (7 atoms, 910 k-points, spin-polarised): from 29 s (bands at 521 k-points) to 60 s (bands at 574 k-points) on 16 vCPUs, summing to 20 min.", "BoltzTraP2, band interpolation and Boltzmann transport, 3 runs (7 atoms, 16 bands): from 16 s (386 irreducible k-points) to 71 s (3,121 irreducible k-points) on 4 vCPUs (AMD EPYC), summing to 1.8 min.", "BoltzTraP2, band interpolation and Boltzmann transport (7 atoms, 16 bands, 9,182 irreducible k-points): 3.6 min on 32 vCPUs (AMD EPYC).", "Together these used 7.4 vCPU-hours."]}}